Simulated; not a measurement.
{"film": "amorphous SiO₂ of low density", "gas": "O₂", "method": "Plane-wave PAW DFT in VASP 6.6.1, at Γ, in fixed periodic cells with one neutral molecule or atom of the gas. The learned potential PET-MAD-S 1.6, with D3, proposed the sites and paths, and chose the optimiser's steps. It knows no spin, so it was shown N₂ in place of O₂. The search can therefore miss places where O₂ takes an electron from the film or reacts with it. Any structure here was then relaxed on r²SCAN+rVV10's own forces, with a cutoff of 400 eV and VASP's standard PAW datasets for most non-metals. Those settings also gave the vibrations, and leave multiple bonds such as N₂'s about 1% too long. Energies are single points at those structures, with more accurate datasets and a cutoff of 600 eV, in r²SCAN+rVV10, rev-vdW-DF2, PBE0-D3(BJ) and r²SCAN. The last lacks long-range dispersion, and any of them may prefer another site or path than the first's. O₂ is held in its triplet. Energies have no zero-point or thermal term, unless they say so.", "cells": "The film is modelled by 5 periodic cells, with no surface, which were chosen from 12 for a low energy and a wide gap. Each was built from chosen groups, with no dangling bond, by Wooten, Winer and Weaire's bond switching on our own rough springs, at a chosen 1.8 g/cm³, so its chemistry is assumed, and a deposited film has more defects. The learned potential PET-MAD-S 1.6 then relaxed each, with or without a brief anneal, and kept whichever of 60 or more local disturbances lowered it, and r²SCAN+rVV10 relaxed it to zero stress. This case tried 5 of them, with their atoms relaxed again in VASP.", "check_against_measurements": "This case has no verdict of its own. r²SCAN+rVV10's medians, with zero-point energy, were compared with measurements by marks that were set beforehand. Plain, melt-quenched amorphous SiO₂ passes, against silica glass. For He, Ne, H₂, O₂, Ar and N₂ the barriers to diffusion are off by 0.11 eV (14%) on average, and the permeabilities, at 200 to 1,000 °C, by a factor of 5. With Kr too, the permeabilities' activation energies are off by 0.16 eV (19%). Ar's barriers are too high, and O₂'s and N₂'s too low. SiO₂ of ordinary density that was built by bond switching is too open: its permeabilities are about 30 times too high, and their activation energies just miss their mark of 25%. A looser set of four barriers to diffusion, whose real films may differ from these cells, is off by 44%, and misses its mark of 35%. He's in amorphous ZrSiO₄ is within 1%, and water's is too low by under 10% in SiO₂ and by about a quarter in porous SiCOH, but H₂'s in hydrogenated carbon is six times too high. Against membranes that probably have pores or defects, with no mark, the activation energies of He and H₂ in SiC:H are six to eight times too high, and in the most methylated SiCOH, He's is about 20% too high and CO₂'s a third of the measured one. So a deposited film may pass a gas far more easily than these cells do.", "known_errors": "These are of the barrier to permeation in r²SCAN+rVV10, with percentages of the values' mean size. A case's cells scatter by 0.42 eV (37%) on average, as a standard deviation, so a median of five is itself rough. In cells of 22 films, nearly all of light elements, eight k-points or single points in a second code (our DFT code) each moved it by under 0.01 eV (under 1%) on average. Relaxing at the final settings moved it by 0.02 eV (1%), mostly through one cell that fell by a fifth. In the learned potential, eight copies of the cell with one molecule lowered it by 0.04 eV (3%) on average, and by up to 0.12 eV, in the 20 that converged. A harder search from another seed gave the same value, to 0.03 eV, in 24 of 28 cells, a lower one in two, a higher one in one, and no path in one. ", "film_alone": {"atoms_in_a_cell": {"Si": 36, "O": 72}, "density_g_per_cm3": 1.95, "median_gap_at_Γ_eV": {"r²SCAN+rVV10": 6.31, "rev-vdW-DF2": 5.48, "PBE0-D3(BJ)": 8.24, "r²SCAN": 6.42}}, "definitions": "A cell's path is the lowest that was found on which the gas can go on without end, in any one direction, through the periodic film. A window is a narrow place between two voids, and a top is a maximum of the energy along a path. The barrier to permeation is the highest top's energy minus the free gas's, and is negative where the whole path lies below that. The barrier to diffusion is that top's energy minus the cell's lowest site's, for a gas that has come to equilibrium among the sites. The gas has to stay whole, with no new covalent bond, though it may bind to a metal's ion, and H₂O, NH₃, HF and H₂ to any cation. Nothing here includes pinholes, cracks, grain boundaries, pores wider than a cell or transport after a reaction, any of which can carry far more in a real film. The potential searched the windows, dropping any hop in which the gas reacts, and it alone shows that a path joins up. DFT converged those of its tops that could be the highest, and their rivals, and then relaxed to both sides of the highest. A ring is a loop of the film's bonds at that top. The gas is followed in straight lines from the top to the minima on both sides, and may cross the smallest ring well before or after the top, which counts only if that ring is still whole. A larger ring is also named if one was found around the gas at the top. A top's lowest vibration is taken for the one along the path, and is left out. The gas's vibrations are harmonic, with the film held. One whose force constant is negative or under 0.05 eV/Å² is listed as soft, and is raised to that wherever it's used. The film's strain energy is that of its atoms as they stand, with the gas taken away, minus the relaxed film's. Two of the film's atoms count as bonded up to 0.33 Å beyond their covalent radii's sum, but not a metal to a metal, Si or Ge, nor two cations that only share an edge. A bond is listed as broken or made only if their distance also changes by more than 0.5 Å.", "cells_with_a_value": 5, "doubts": ["Some of these results are doubtful; see the notes after them."], "median_barrier_to_permeation_eV": {"r²SCAN+rVV10": -0.16, "rev-vdW-DF2": -0.13, "PBE0-D3(BJ)": -0.14, "r²SCAN": -0.05}, "methods_with_dispersion_agree_on_that": {"on_the_sign": true, "spread_eV": 0.03, "as_a_percent_of_r²SCAN+rVV10's": 19}, "median_barrier_to_diffusion_eV": {"r²SCAN+rVV10": 0.13, "rev-vdW-DF2": 0.12, "PBE0-D3(BJ)": 0.09, "r²SCAN": 0.06}, "r²SCAN+rVV10's_medians_with_the_gas's_zero-point_energy_eV": {"permeation": -0.15, "diffusion": 0.12}, "rough_permeability": {"about": "By transition-state theory at each cell's highest top alone: (kT/h) × (q_top/q_gas) × exp(−E/kT) × L²/(3V) ÷ RT. E is the barrier to permeation with no zero-point energy, L the path's repeat and V the cell's volume. q_top is the partition function of the gas's vibrations there, less the lowest, and q_gas the free ideal gas's in a unit volume, both from the bottoms of their wells. Every method takes r²SCAN+rVV10's vibrations. For a dilute gas, the flux through a film is this times the difference in pressure, divided by the thickness. It leaves out other paths and tops, tunnelling, the film's own motion and any change in the film on heating. It's therefore uncertain by a power of ten at best, and by many where the barrier is high, the film is cold or the cells differ.", "median_log10_of_mol_per_m_s_Pa": {"25 °C": {"r²SCAN+rVV10": -10.8, "rev-vdW-DF2": -11.2, "PBE0-D3(BJ)": -11.3, "r²SCAN": -13.0}, "200 °C": {"r²SCAN+rVV10": -11.5, "rev-vdW-DF2": -11.8, "PBE0-D3(BJ)": -11.9, "r²SCAN": -13.0}, "400 °C": {"r²SCAN+rVV10": -11.9, "rev-vdW-DF2": -12.0, "PBE0-D3(BJ)": -12.1, "r²SCAN": -12.9}, "900 °C": {"r²SCAN+rVV10": -12.1, "rev-vdW-DF2": -12.2, "PBE0-D3(BJ)": -12.2, "r²SCAN": -12.7}}, "r²SCAN+rVV10's_in_each_cell": {"25 °C": [-10.6, -10.7, -12.5, -20.3, -10.8], "200 °C": [-11.3, -11.5, -12.9, -18.4, -11.5], "400 °C": [-11.6, -11.9, -13.1, -17.3, -11.8], "900 °C": [-11.7, -12.1, -13.1, -16.1, -11.9]}}, "by_cell": {"cell 1": {"search": "The potential tried 69 windows and relaxed 41 hops among 51 sites, in 14,310 force calls. The path repeats after 12.0 Å. DFT was run at 8 of its 8 tops, and at 6 of rival paths.", "highest_top": {"energy_above_the_free_gas_eV": {"r²SCAN+rVV10": -0.16, "rev-vdW-DF2": -0.13, "PBE0-D3(BJ)": -0.14, "r²SCAN": -0.05}, "r²SCAN+rVV10": {"it_is": "the highest of a few structures that were relaxed across the path, as no saddle converged near the proposed one", "zero-point_energy_above_the_free_gas's_eV": 0.01, "gas's_wavenumbers_per_cm": ["soft", "soft", 40, 50, 1640], "gas's_bonds_Å": [1.224], "nearest_contacts_Å": "O···O 3.04, O···O 3.16, O···O 3.32, O···O 3.43, O···Si 3.47, O···O 3.50", "gas's_Bader_charge": 0.0, "gas's_share_of_its_free_spin": 1.0, "from_its_centre_to_the_untouched_film's_nearest_atom_Å": 3.41, "film's_largest_move_Å": "O 0.03", "film's_strain_energy_eV": 0.0, "film's_bonds_changed": "none", "gas's_atoms_from_its_centre_Å": "O -0.23 -0.22 0.52; O 0.23 0.22 -0.52", "film's_atoms_within_4_Å_of_that_centre": "O 0.65 0.52 3.33; O 2.42 1.74 1.74; O -0.97 -3.41 1.05; O -2.56 -1.49 2.24; O -3.08 1.17 1.83"}}, "barrier_to_diffusion_eV": {"r²SCAN+rVV10": 0.13, "rev-vdW-DF2": 0.12, "PBE0-D3(BJ)": 0.09, "r²SCAN": 0.06}, "the_step_across_that_top_in_r²SCAN+rVV10": {"gas's_move_Å": 0.9, "film's_largest_move_Å": 0.0, "top_above_the_minima_on_its_two_sides,_at_the_relaxations'_settings_eV": [0.0, 0.04]}}, "cell 2": {"search": "The potential tried 71 windows and relaxed 19 hops among 54 sites, in 11,515 force calls. The path repeats after 12.5 Å. DFT was run at 13 of its 13 tops, and at 0 of rival paths.", "highest_top": {"energy_above_the_free_gas_eV": {"r²SCAN+rVV10": -0.18, "rev-vdW-DF2": -0.16, "PBE0-D3(BJ)": -0.15, "r²SCAN": -0.05}, "r²SCAN+rVV10": {"it_is": "the highest of a few structures that were relaxed across the path, as no saddle converged near the proposed one", "zero-point_energy_above_the_free_gas's_eV": 0.01, "gas's_wavenumbers_per_cm": ["soft", 50, 60, 70, 1640], "gas's_bonds_Å": [1.225], "nearest_contacts_Å": "O···O 3.12, O···O 3.15, O···O 3.20, O···O 3.32, O···O 3.52, O···Si 3.53", "gas's_Bader_charge": 0.0, "gas's_share_of_its_free_spin": 1.0, "from_its_centre_to_the_untouched_film's_nearest_atom_Å": 3.15, "film's_largest_move_Å": "O 0.03", "film's_strain_energy_eV": 0.0, "film's_bonds_changed": "none", "gas's_atoms_from_its_centre_Å": "O -0.53 0.00 0.31; O 0.53 0.00 -0.31", "film's_atoms_within_4_Å_of_that_centre": "O -0.68 -2.54 -1.74; O -0.67 -3.15 0.85; O 0.08 0.92 3.23; O 2.51 0.29 2.33; Si 1.32 -0.13 3.32; O 0.79 -1.64 3.14; Si -0.33 -3.68 -0.64"}}, "barrier_to_diffusion_eV": {"r²SCAN+rVV10": 0.06, "rev-vdW-DF2": 0.07, "PBE0-D3(BJ)": 0.06, "r²SCAN": 0.04}, "the_step_across_that_top_in_r²SCAN+rVV10": {"gas's_move_Å": 2.6, "film's_largest_move_Å": 0.1, "smallest_ring_found_that_the_gas_passes_through": "Si₁₃O₁₃", "top_above_the_minima_on_its_two_sides,_at_the_relaxations'_settings_eV": [0.03, 0.04]}}, "cell 3": {"search": "The potential tried 71 windows and relaxed 13 hops among 55 sites, in 11,644 force calls. The path repeats after 12.1 Å. DFT was run at 1 of its 3 tops, and at 0 of rival paths.", "highest_top": {"energy_above_the_free_gas_eV": {"r²SCAN+rVV10": -0.12, "rev-vdW-DF2": -0.05, "PBE0-D3(BJ)": -0.05, "r²SCAN": 0.05}, "r²SCAN+rVV10": {"it_is": "a converged saddle", "zero-point_energy_above_the_free_gas's_eV": 0.02, "gas's_wavenumbers_per_cm": ["soft", 50, 140, 180, 1640], "gas's_bonds_Å": [1.224], "nearest_contacts_Å": "O···O 2.74, O···O 2.79, O···O 3.06, O···O 3.34, O···Si 3.39, O···Si 3.45", "gas's_Bader_charge": -0.01, "gas's_share_of_its_free_spin": 0.99, "from_its_centre_to_the_untouched_film's_nearest_atom_Å": 2.63, "film's_largest_move_Å": "O 0.12", "film's_strain_energy_eV": 0.03, "film's_bonds_changed": "none", "gas's_atoms_from_its_centre_Å": "O -0.35 -0.11 -0.49; O 0.35 0.11 0.49", "film's_atoms_within_4_Å_of_that_centre": "O 0.30 2.67 -0.51; O -0.75 -2.35 1.20; O 2.33 1.37 -1.46; Si 0.24 -3.34 0.39; O 1.79 -2.90 0.51; Si 1.82 2.85 -1.00; Si -2.15 -2.14 1.98; O -1.40 3.08 1.40; O -0.18 -3.50 -1.19; O -3.24 -1.49 1.00; Si -0.70 3.73 0.13; O -2.70 1.14 2.47; O -1.94 -1.20 3.28"}}, "barrier_to_diffusion_eV": {"r²SCAN+rVV10": 0.13, "rev-vdW-DF2": 0.16, "PBE0-D3(BJ)": 0.15, "r²SCAN": 0.14}, "the_step_across_that_top_in_r²SCAN+rVV10": {"gas's_move_Å": 4.4, "film's_largest_move_Å": 0.0, "smallest_ring_found_that_the_gas_passes_through": "Si₉O₉", "top_above_the_minima_on_its_two_sides,_at_the_relaxations'_settings_eV": [0.12, 0.13]}}, "cell 4": {"search": "The potential tried 70 windows and relaxed 29 hops among 46 sites, in 23,810 force calls. The path repeats after 12.5 Å. DFT was run at 2 of its 5 tops, and at 1 of rival paths.", "highest_top": {"energy_above_the_free_gas_eV": {"r²SCAN+rVV10": 0.26, "rev-vdW-DF2": 0.41, "PBE0-D3(BJ)": 0.43, "r²SCAN": 0.5}, "r²SCAN+rVV10": {"it_is": "a converged saddle", "zero-point_energy_above_the_free_gas's_eV": 0.04, "gas's_wavenumbers_per_cm": [100, 130, 210, 240, 1620], "gas's_bonds_Å": [1.226], "nearest_contacts_Å": "O···O 2.59, O···O 2.65, O···O 2.67, O···O 2.79, O···O 2.81, O···Si 3.02", "gas's_Bader_charge": -0.03, "gas's_share_of_its_free_spin": 0.99, "from_its_centre_to_the_untouched_film's_nearest_atom_Å": 2.37, "film's_largest_move_Å": "O 0.34", "film's_strain_energy_eV": 0.17, "film's_bonds_changed": "none", "gas's_atoms_from_its_centre_Å": "O -0.50 0.20 -0.28; O 0.50 -0.20 0.28", "film's_atoms_within_4_Å_of_that_centre": "O 0.16 -2.04 -1.63; O -1.58 -2.05 0.63; O 0.11 2.66 0.27; O 0.51 1.46 2.53; Si 1.37 2.55 -0.76; Si -1.02 -2.74 -0.73; O 2.53 1.73 0.03; O -1.20 -0.65 2.78; O 1.14 1.92 -2.23; Si 0.43 2.93 1.84; Si -2.01 -1.92 2.20; Si -0.49 0.61 3.49; Si 0.70 -2.24 -3.13; O 1.29 -3.30 1.68"}}, "barrier_to_diffusion_eV": {"r²SCAN+rVV10": 0.55, "rev-vdW-DF2": 0.62, "PBE0-D3(BJ)": 0.63, "r²SCAN": 0.6}, "the_step_across_that_top_in_r²SCAN+rVV10": {"gas's_move_Å": 4.5, "film's_largest_move_Å": 0.2, "smallest_ring_found_that_the_gas_passes_through": "Si₈O₈", "top_above_the_minima_on_its_two_sides,_at_the_relaxations'_settings_eV": [0.23, 0.52]}}, "cell 5": {"search": "The potential tried 71 windows and relaxed 27 hops among 43 sites, in 13,750 force calls. The path repeats after 12.3 Å. DFT was run at 7 of its 7 tops, and at 8 of rival paths.", "highest_top": {"energy_above_the_free_gas_eV": {"r²SCAN+rVV10": -0.16, "rev-vdW-DF2": -0.14, "PBE0-D3(BJ)": -0.15, "r²SCAN": -0.05}, "r²SCAN+rVV10": {"it_is": "the highest of a few structures that were relaxed across the path, as no saddle converged near the proposed one", "zero-point_energy_above_the_free_gas's_eV": 0.01, "gas's_wavenumbers_per_cm": ["soft", 40, 40, 70, 1640], "gas's_bonds_Å": [1.225], "nearest_contacts_Å": "O···O 3.19, O···O 3.32, O···O 3.37, O···O 3.64, O···Si 3.67, O···Si 3.81", "gas's_Bader_charge": -0.01, "gas's_share_of_its_free_spin": 1.0, "from_its_centre_to_the_untouched_film's_nearest_atom_Å": 3.19, "film's_largest_move_Å": "O 0.01", "film's_strain_energy_eV": 0.0, "film's_bonds_changed": "none", "gas's_atoms_from_its_centre_Å": "O -0.19 -0.51 0.29; O 0.19 0.51 -0.29", "film's_atoms_within_4_Å_of_that_centre": "O -2.46 1.84 0.90; O 2.69 -0.05 1.88; O -2.80 1.29 -1.64; Si -2.92 2.44 -0.54; Si 3.33 -1.47 1.39; O 3.62 -1.57 -0.19; O 2.33 -2.65 1.82"}}, "barrier_to_diffusion_eV": {"r²SCAN+rVV10": 0.11, "rev-vdW-DF2": 0.1, "PBE0-D3(BJ)": 0.07, "r²SCAN": 0.05}}}, "notes_on_the_results": {"doubts": ["The relaxations from the two sides of cell 5's highest top ended in about the same place, so DFT hasn't shown what it joins."]}, "run_times": ["r²SCAN+rVV10 relaxation and vibrations of the free gas, in VASP (2 atoms): 442 s on 16 vCPUs (AMD EPYC).", "single points in r²SCAN+rVV10, then rev-vdW-DF2, then r²SCAN, then PBE0-D3(BJ), in VASP, 16 runs (2 to 110 atoms): 340 to 4,617 s each on 16 vCPUs (AMD EPYC, Intel Xeon).", "r²SCAN+rVV10 relaxation of the film alone, in VASP, 5 runs (108 atoms): 182 to 556 s each on 16 vCPUs (AMD EPYC, Intel Xeon).", "the search for sites and paths with the learned potential PET-MAD-S 1.6, 5 runs (110 atoms): 1,841 to 4,055 s each on 16 vCPUs (AMD EPYC).", "r²SCAN+rVV10 relaxation of the gas at a site, in VASP, 20 runs (110 atoms): 554 to 2,644 s each on 16 vCPUs (AMD EPYC, Intel Xeon).", "r²SCAN+rVV10 search for the saddle at a top, in VASP, 46 runs (110 atoms): 744 to 4,913 s each on 16 vCPUs (AMD EPYC, Intel Xeon).", "r²SCAN+rVV10 relaxations from both sides of the highest top, in VASP, 5 runs (110 atoms): 1,036 to 2,373 s each on 16 vCPUs (AMD EPYC, Intel Xeon).", "single points in r²SCAN+rVV10, in VASP, 10 runs (108 atoms): 262 to 525 s each on 16 vCPUs (AMD EPYC, Intel Xeon).", "r²SCAN+rVV10 vibrations of the gas in the held film, in VASP, 10 runs (110 atoms): 1,075 to 2,361 s each on 16 vCPUs (AMD EPYC, Intel Xeon)."]}